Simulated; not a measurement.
{"series": "on α-cristobalite SiO₂(101) with 4.9 single silanols per nm²: MCl₄ binds at O–H and loses Cl as HCl, helped by one MeNH₂ from the gas, which leaves bound to the hydrogen halide", "what_changes": "the central atom M", "about": "These values are gathered from the members' own records, and the series may have further members that aren't given here. A pair of members is compared in the methods that have both. The methods disagree on it if two put it in opposite orders, each by more than any stated margin, and it's otherwise too close to tell if one is within that margin. Signs are counted likewise. A percentage is null where the mean size is within the margin. Agreement between methods doesn't show that they're right.", "quantities": [{"quantity": "the barrier from the lowest earlier minimum on the surface to the saddle, in eV", "methods_and_checks": ["Plane-wave PAW DFT on slabs in VASP 6.6.1, with no zero-point terms. A learned potential proposed the structures, r²SCAN+rVV10 converged them, and any other method is a single point on those. This sort of step missed our check against measurements. Against 4 measured apparent activation energies, of silanes with silica's OH and of water with Al–CH₃, with zero-point terms added, r²SCAN+rVV10 was off by 0.27 eV on average (31% of their mean size), and too low in 2. On the same structures the error was 0.26 eV (30%) in HSE06-D3(BJ), 0.28 eV (33%) in rev-vdW-DF2, 0.48 eV (56%) in RPBE. Of 5 differences over 0.3 eV between those cases, r²SCAN+rVV10 had the right sign in 3, and was off by 0.45 eV (55%) on average. One reference was measured in supercritical CO₂, and one is our slope through two measured rates. No barrier of a metal precursor, or on a nitride, was checked. As a rough test of energies, one molecule's ligand exchanges in r²SCAN+rVV10 released this share of a whole cycle's measured heat, which includes the film's condensation: 72% for Al₂O₃. These checks, and any counts of repeated searches, are from calculations in our DFT code, another code. On our DFT code's structures for 81 cases, VASP's barriers and energies differed from that code's by a mean 0.016 eV in r²SCAN+rVV10 (1.4% of their mean size), by 0.009 eV or less in HSE06-D3(BJ) and RPBE (under 1%), and by 0.031 eV in rev-vdW-DF2 (3%). In the 38 quickest of 64 cases that were repeated whole, r²SCAN+rVV10's values differed by a median 0.013 eV (1%). But three of those searches ended with another path or site, and had values up to fourfold, or 1.5 eV, apart. RPBE has no dispersion term, so can put a state that dispersion binds, as it does a large adsorbed molecule, far too high. The methods' agreement is therefore also counted without it. A value “on a cluster” is a hybrid's on the slab, corrected to the named method on a cluster that is cut from it, and so isn't independent of that hybrid's."], "members": [{"member": "Ge", "r²SCAN+rVV10": 0.32, "CCSD(T) on a cluster": 0.49, "HSE06-D3(BJ)": 0.38, "rev-vdW-DF2": 0.32, "RPBE": 0.48, "ωB97M-V on a cluster": 0.41}, {"member": "Si", "r²SCAN+rVV10": 0.47, "CCSD(T) on a cluster": 0.59, "HSE06-D3(BJ)": 0.48, "rev-vdW-DF2": 0.43, "RPBE": 0.62, "ωB97M-V on a cluster": 0.51}], "agreement": {"margin": 0.03, "all methods but CCSD(T) on a cluster and RPBE and ωB97M-V on a cluster": {"on_each_member's_sign": {"agree": 2, "disagree": 0}, "on_each_pair's_order": {"agree": 1, "disagree": 0}}, "all methods": {"on_each_member's_sign": {"agree": 2, "disagree": 0}, "on_each_pair's_order": {"agree": 1, "disagree": 0}}, "HSE06-D3(BJ) against r²SCAN+rVV10": {"on_each_member's_sign": {"agree": 2, "disagree": 0}, "on_each_pair's_order": {"agree": 1, "disagree": 0}, "mean_difference": 0.035, "mean_absolute_difference_as_percent_of_the_mean_size": 8.9, "mean_absolute_difference_in_changes_between_members_as_percent_of_their_mean_size": 33.3}, "rev-vdW-DF2 against r²SCAN+rVV10": {"on_each_member's_sign": {"agree": 2, "disagree": 0}, "on_each_pair's_order": {"agree": 1, "disagree": 0}, "mean_difference": -0.02, "mean_absolute_difference_as_percent_of_the_mean_size": 5.1, "mean_absolute_difference_in_changes_between_members_as_percent_of_their_mean_size": 26.7}, "CCSD(T) on a cluster against r²SCAN+rVV10": {"on_each_member's_sign": {"agree": 2, "disagree": 0}, "on_each_pair's_order": {"agree": 1, "disagree": 0}, "mean_difference": 0.145, "mean_absolute_difference_as_percent_of_the_mean_size": 36.7, "mean_absolute_difference_in_changes_between_members_as_percent_of_their_mean_size": 33.3}, "RPBE against r²SCAN+rVV10": {"on_each_member's_sign": {"agree": 2, "disagree": 0}, "on_each_pair's_order": {"agree": 1, "disagree": 0}, "mean_difference": 0.155, "mean_absolute_difference_as_percent_of_the_mean_size": 39.2, "mean_absolute_difference_in_changes_between_members_as_percent_of_their_mean_size": 6.7}, "ωB97M-V on a cluster against r²SCAN+rVV10": {"on_each_member's_sign": {"agree": 2, "disagree": 0}, "on_each_pair's_order": {"agree": 1, "disagree": 0}, "mean_difference": 0.065, "mean_absolute_difference_as_percent_of_the_mean_size": 16.5, "mean_absolute_difference_in_changes_between_members_as_percent_of_their_mean_size": 33.3}}}, {"quantity": "the largest rise on the whole way from the reactants to the products, any desorption included, in eV", "methods_and_checks": ["Plane-wave PAW DFT on slabs in VASP 6.6.1, with no zero-point terms. A learned potential proposed the structures, r²SCAN+rVV10 converged them, and any other method is a single point on those. This sort of step missed our check against measurements. Against 4 measured apparent activation energies, of silanes with silica's OH and of water with Al–CH₃, with zero-point terms added, r²SCAN+rVV10 was off by 0.27 eV on average (31% of their mean size), and too low in 2. On the same structures the error was 0.26 eV (30%) in HSE06-D3(BJ), 0.28 eV (33%) in rev-vdW-DF2, 0.48 eV (56%) in RPBE. Of 5 differences over 0.3 eV between those cases, r²SCAN+rVV10 had the right sign in 3, and was off by 0.45 eV (55%) on average. One reference was measured in supercritical CO₂, and one is our slope through two measured rates. No barrier of a metal precursor, or on a nitride, was checked. As a rough test of energies, one molecule's ligand exchanges in r²SCAN+rVV10 released this share of a whole cycle's measured heat, which includes the film's condensation: 72% for Al₂O₃. These checks, and any counts of repeated searches, are from calculations in our DFT code, another code. On our DFT code's structures for 81 cases, VASP's barriers and energies differed from that code's by a mean 0.016 eV in r²SCAN+rVV10 (1.4% of their mean size), by 0.009 eV or less in HSE06-D3(BJ) and RPBE (under 1%), and by 0.031 eV in rev-vdW-DF2 (3%). In the 38 quickest of 64 cases that were repeated whole, r²SCAN+rVV10's values differed by a median 0.013 eV (1%). But three of those searches ended with another path or site, and had values up to fourfold, or 1.5 eV, apart. RPBE has no dispersion term, so can put a state that dispersion binds, as it does a large adsorbed molecule, far too high. The methods' agreement is therefore also counted without it. A value “on a cluster” is a hybrid's on the slab, corrected to the named method on a cluster that is cut from it, and so isn't independent of that hybrid's."], "members": [{"member": "Ge", "r²SCAN+rVV10": 1.43, "CCSD(T) on a cluster": 1.44, "HSE06-D3(BJ)": 1.39, "rev-vdW-DF2": 1.32, "RPBE": 0.48, "ωB97M-V on a cluster": 1.48}, {"member": "Si", "r²SCAN+rVV10": 1.58, "CCSD(T) on a cluster": 1.63, "HSE06-D3(BJ)": 1.57, "rev-vdW-DF2": 1.51, "RPBE": 0.62, "ωB97M-V on a cluster": 1.69}], "agreement": {"margin": 0.03, "all methods but CCSD(T) on a cluster and RPBE and ωB97M-V on a cluster": {"on_each_member's_sign": {"agree": 2, "disagree": 0}, "on_each_pair's_order": {"agree": 1, "disagree": 0}}, "all methods": {"on_each_member's_sign": {"agree": 2, "disagree": 0}, "on_each_pair's_order": {"agree": 1, "disagree": 0}}, "HSE06-D3(BJ) against r²SCAN+rVV10": {"on_each_member's_sign": {"agree": 2, "disagree": 0}, "on_each_pair's_order": {"agree": 1, "disagree": 0}, "mean_difference": -0.025, "mean_absolute_difference_as_percent_of_the_mean_size": 1.7, "mean_absolute_difference_in_changes_between_members_as_percent_of_their_mean_size": 20.0}, "rev-vdW-DF2 against r²SCAN+rVV10": {"on_each_member's_sign": {"agree": 2, "disagree": 0}, "on_each_pair's_order": {"agree": 1, "disagree": 0}, "mean_difference": -0.09, "mean_absolute_difference_as_percent_of_the_mean_size": 6.0, "mean_absolute_difference_in_changes_between_members_as_percent_of_their_mean_size": 26.7}, "CCSD(T) on a cluster against r²SCAN+rVV10": {"on_each_member's_sign": {"agree": 2, "disagree": 0}, "on_each_pair's_order": {"agree": 1, "disagree": 0}, "mean_difference": 0.03, "mean_absolute_difference_as_percent_of_the_mean_size": 2.0, "mean_absolute_difference_in_changes_between_members_as_percent_of_their_mean_size": 26.7}, "RPBE against r²SCAN+rVV10": {"on_each_member's_sign": {"agree": 2, "disagree": 0}, "on_each_pair's_order": {"agree": 1, "disagree": 0}, "mean_difference": -0.955, "mean_absolute_difference_as_percent_of_the_mean_size": 63.5, "mean_absolute_difference_in_changes_between_members_as_percent_of_their_mean_size": 6.7}, "ωB97M-V on a cluster against r²SCAN+rVV10": {"on_each_member's_sign": {"agree": 2, "disagree": 0}, "on_each_pair's_order": {"agree": 1, "disagree": 0}, "mean_difference": 0.08, "mean_absolute_difference_as_percent_of_the_mean_size": 5.3, "mean_absolute_difference_in_changes_between_members_as_percent_of_their_mean_size": 40.0}}}, {"quantity": "the saddle's energy from the gas, in eV", "methods_and_checks": ["Plane-wave PAW DFT on slabs in VASP 6.6.1, with no zero-point terms. A learned potential proposed the structures, r²SCAN+rVV10 converged them, and any other method is a single point on those. This sort of step missed our check against measurements. Against 4 measured apparent activation energies, of silanes with silica's OH and of water with Al–CH₃, with zero-point terms added, r²SCAN+rVV10 was off by 0.27 eV on average (31% of their mean size), and too low in 2. On the same structures the error was 0.26 eV (30%) in HSE06-D3(BJ), 0.28 eV (33%) in rev-vdW-DF2, 0.48 eV (56%) in RPBE. Of 5 differences over 0.3 eV between those cases, r²SCAN+rVV10 had the right sign in 3, and was off by 0.45 eV (55%) on average. One reference was measured in supercritical CO₂, and one is our slope through two measured rates. No barrier of a metal precursor, or on a nitride, was checked. As a rough test of energies, one molecule's ligand exchanges in r²SCAN+rVV10 released this share of a whole cycle's measured heat, which includes the film's condensation: 72% for Al₂O₃. These checks, and any counts of repeated searches, are from calculations in our DFT code, another code. On our DFT code's structures for 81 cases, VASP's barriers and energies differed from that code's by a mean 0.016 eV in r²SCAN+rVV10 (1.4% of their mean size), by 0.009 eV or less in HSE06-D3(BJ) and RPBE (under 1%), and by 0.031 eV in rev-vdW-DF2 (3%). In the 38 quickest of 64 cases that were repeated whole, r²SCAN+rVV10's values differed by a median 0.013 eV (1%). But three of those searches ended with another path or site, and had values up to fourfold, or 1.5 eV, apart. RPBE has no dispersion term, so can put a state that dispersion binds, as it does a large adsorbed molecule, far too high. The methods' agreement is therefore also counted without it. A value “on a cluster” is a hybrid's on the slab, corrected to the named method on a cluster that is cut from it, and so isn't independent of that hybrid's."], "members": [{"member": "Ge", "r²SCAN+rVV10": -1.09, "CCSD(T) on a cluster": -0.92, "HSE06-D3(BJ)": -1.04, "rev-vdW-DF2": -1.0, "RPBE": 0.36, "ωB97M-V on a cluster": -1.0}, {"member": "Si", "r²SCAN+rVV10": -0.9, "CCSD(T) on a cluster": -0.79, "HSE06-D3(BJ)": -0.92, "rev-vdW-DF2": -0.87, "RPBE": 0.48, "ωB97M-V on a cluster": -0.87}], "agreement": {"margin": 0.03, "all methods but CCSD(T) on a cluster and RPBE and ωB97M-V on a cluster": {"on_each_member's_sign": {"agree": 2, "disagree": 0}, "on_each_pair's_order": {"agree": 1, "disagree": 0}}, "all methods": {"on_each_member's_sign": {"agree": 0, "disagree": 2}, "on_each_pair's_order": {"agree": 1, "disagree": 0}}, "HSE06-D3(BJ) against r²SCAN+rVV10": {"on_each_member's_sign": {"agree": 2, "disagree": 0}, "on_each_pair's_order": {"agree": 1, "disagree": 0}, "mean_difference": 0.015, "mean_absolute_difference_as_percent_of_the_mean_size": 3.5, "mean_absolute_difference_in_changes_between_members_as_percent_of_their_mean_size": 36.8}, "rev-vdW-DF2 against r²SCAN+rVV10": {"on_each_member's_sign": {"agree": 2, "disagree": 0}, "on_each_pair's_order": {"agree": 1, "disagree": 0}, "mean_difference": 0.06, "mean_absolute_difference_as_percent_of_the_mean_size": 6.0, "mean_absolute_difference_in_changes_between_members_as_percent_of_their_mean_size": 31.6}, "CCSD(T) on a cluster against r²SCAN+rVV10": {"on_each_member's_sign": {"agree": 2, "disagree": 0}, "on_each_pair's_order": {"agree": 1, "disagree": 0}, "mean_difference": 0.14, "mean_absolute_difference_as_percent_of_the_mean_size": 14.1, "mean_absolute_difference_in_changes_between_members_as_percent_of_their_mean_size": 31.6}, "RPBE against r²SCAN+rVV10": {"on_each_member's_sign": {"agree": 0, "disagree": 2}, "on_each_pair's_order": {"agree": 1, "disagree": 0}, "mean_difference": 1.42, "mean_absolute_difference_as_percent_of_the_mean_size": 142.2, "mean_absolute_difference_in_changes_between_members_as_percent_of_their_mean_size": 36.8}, "ωB97M-V on a cluster against r²SCAN+rVV10": {"on_each_member's_sign": {"agree": 2, "disagree": 0}, "on_each_pair's_order": {"agree": 1, "disagree": 0}, "mean_difference": 0.06, "mean_absolute_difference_as_percent_of_the_mean_size": 6.0, "mean_absolute_difference_in_changes_between_members_as_percent_of_their_mean_size": 31.6}}}, {"quantity": "the adsorption energy, in eV", "methods_and_checks": ["Plane-wave PAW DFT on slabs in VASP 6.6.1, with no zero-point terms. A learned potential proposed the structures, r²SCAN+rVV10 converged them, and any other method is a single point on those. This sort of step missed our check against measurements. Against 4 measured apparent activation energies, of silanes with silica's OH and of water with Al–CH₃, with zero-point terms added, r²SCAN+rVV10 was off by 0.27 eV on average (31% of their mean size), and too low in 2. On the same structures the error was 0.26 eV (30%) in HSE06-D3(BJ), 0.28 eV (33%) in rev-vdW-DF2, 0.48 eV (56%) in RPBE. Of 5 differences over 0.3 eV between those cases, r²SCAN+rVV10 had the right sign in 3, and was off by 0.45 eV (55%) on average. One reference was measured in supercritical CO₂, and one is our slope through two measured rates. No barrier of a metal precursor, or on a nitride, was checked. As a rough test of energies, one molecule's ligand exchanges in r²SCAN+rVV10 released this share of a whole cycle's measured heat, which includes the film's condensation: 72% for Al₂O₃. These checks, and any counts of repeated searches, are from calculations in our DFT code, another code. On our DFT code's structures for 81 cases, VASP's barriers and energies differed from that code's by a mean 0.016 eV in r²SCAN+rVV10 (1.4% of their mean size), by 0.009 eV or less in HSE06-D3(BJ) and RPBE (under 1%), and by 0.031 eV in rev-vdW-DF2 (3%). In the 38 quickest of 64 cases that were repeated whole, r²SCAN+rVV10's values differed by a median 0.013 eV (1%). But three of those searches ended with another path or site, and had values up to fourfold, or 1.5 eV, apart. RPBE has no dispersion term, so can put a state that dispersion binds, as it does a large adsorbed molecule, far too high. The methods' agreement is therefore also counted without it. A value “on a cluster” is a hybrid's on the slab, corrected to the named method on a cluster that is cut from it, and so isn't independent of that hybrid's."], "members": [{"member": "Ge", "r²SCAN+rVV10": -1.41, "CCSD(T) on a cluster": -1.41, "HSE06-D3(BJ)": -1.43, "rev-vdW-DF2": -1.33, "RPBE": -0.12, "ωB97M-V on a cluster": -1.41}, {"member": "Si", "r²SCAN+rVV10": -1.37, "CCSD(T) on a cluster": -1.38, "HSE06-D3(BJ)": -1.39, "rev-vdW-DF2": -1.3, "RPBE": -0.14, "ωB97M-V on a cluster": -1.38}], "agreement": {"margin": 0.03, "all methods but CCSD(T) on a cluster and RPBE and ωB97M-V on a cluster": {"on_each_member's_sign": {"agree": 2, "disagree": 0}, "on_each_pair's_order": {"agree": 0, "disagree": 0, "too_close_to_tell": 1}}, "all methods": {"on_each_member's_sign": {"agree": 2, "disagree": 0}, "on_each_pair's_order": {"agree": 0, "disagree": 0, "too_close_to_tell": 1}}, "HSE06-D3(BJ) against r²SCAN+rVV10": {"on_each_member's_sign": {"agree": 2, "disagree": 0}, "on_each_pair's_order": {"agree": 1, "disagree": 0}, "mean_difference": -0.02, "mean_absolute_difference_as_percent_of_the_mean_size": 1.4, "mean_absolute_difference_in_changes_between_members_as_percent_of_their_mean_size": 0.0}, "rev-vdW-DF2 against r²SCAN+rVV10": {"on_each_member's_sign": {"agree": 2, "disagree": 0}, "on_each_pair's_order": {"agree": 0, "disagree": 0, "too_close_to_tell": 1}, "mean_difference": 0.075, "mean_absolute_difference_as_percent_of_the_mean_size": 5.4, "mean_absolute_difference_in_changes_between_members_as_percent_of_their_mean_size": 25.0}, "CCSD(T) on a cluster against r²SCAN+rVV10": {"on_each_member's_sign": {"agree": 2, "disagree": 0}, "on_each_pair's_order": {"agree": 0, "disagree": 0, "too_close_to_tell": 1}, "mean_difference": -0.005, "mean_absolute_difference_as_percent_of_the_mean_size": 0.4, "mean_absolute_difference_in_changes_between_members_as_percent_of_their_mean_size": 25.0}, "RPBE against r²SCAN+rVV10": {"on_each_member's_sign": {"agree": 2, "disagree": 0}, "on_each_pair's_order": {"agree": 0, "disagree": 0, "too_close_to_tell": 1}, "mean_difference": 1.26, "mean_absolute_difference_as_percent_of_the_mean_size": 90.6, "mean_absolute_difference_in_changes_between_members_as_percent_of_their_mean_size": 150.0}, "ωB97M-V on a cluster against r²SCAN+rVV10": {"on_each_member's_sign": {"agree": 2, "disagree": 0}, "on_each_pair's_order": {"agree": 0, "disagree": 0, "too_close_to_tell": 1}, "mean_difference": -0.005, "mean_absolute_difference_as_percent_of_the_mean_size": 0.4, "mean_absolute_difference_in_changes_between_members_as_percent_of_their_mean_size": 25.0}}}, {"quantity": "the reaction energy, in eV", "methods_and_checks": ["Plane-wave PAW DFT on slabs in VASP 6.6.1, with no zero-point terms. A learned potential proposed the structures, r²SCAN+rVV10 converged them, and any other method is a single point on those. This sort of step missed our check against measurements. Against 4 measured apparent activation energies, of silanes with silica's OH and of water with Al–CH₃, with zero-point terms added, r²SCAN+rVV10 was off by 0.27 eV on average (31% of their mean size), and too low in 2. On the same structures the error was 0.26 eV (30%) in HSE06-D3(BJ), 0.28 eV (33%) in rev-vdW-DF2, 0.48 eV (56%) in RPBE. Of 5 differences over 0.3 eV between those cases, r²SCAN+rVV10 had the right sign in 3, and was off by 0.45 eV (55%) on average. One reference was measured in supercritical CO₂, and one is our slope through two measured rates. No barrier of a metal precursor, or on a nitride, was checked. As a rough test of energies, one molecule's ligand exchanges in r²SCAN+rVV10 released this share of a whole cycle's measured heat, which includes the film's condensation: 72% for Al₂O₃. These checks, and any counts of repeated searches, are from calculations in our DFT code, another code. On our DFT code's structures for 81 cases, VASP's barriers and energies differed from that code's by a mean 0.016 eV in r²SCAN+rVV10 (1.4% of their mean size), by 0.009 eV or less in HSE06-D3(BJ) and RPBE (under 1%), and by 0.031 eV in rev-vdW-DF2 (3%). In the 38 quickest of 64 cases that were repeated whole, r²SCAN+rVV10's values differed by a median 0.013 eV (1%). But three of those searches ended with another path or site, and had values up to fourfold, or 1.5 eV, apart. RPBE has no dispersion term, so can put a state that dispersion binds, as it does a large adsorbed molecule, far too high. The methods' agreement is therefore also counted without it. A value “on a cluster” is a hybrid's on the slab, corrected to the named method on a cluster that is cut from it, and so isn't independent of that hybrid's."], "members": [{"member": "Ge", "note": "In RPBE another of its products lies lower.", "r²SCAN+rVV10": -0.61, "HSE06-D3(BJ)": -0.66, "rev-vdW-DF2": -0.52, "RPBE": 0.06}, {"member": "Si", "note": "In RPBE another of its products lies lower.", "r²SCAN+rVV10": -1.14, "HSE06-D3(BJ)": -1.18, "rev-vdW-DF2": -1.04, "RPBE": -0.45}], "agreement": {"margin": 0.03, "all methods but RPBE": {"on_each_member's_sign": {"agree": 2, "disagree": 0}, "on_each_pair's_order": {"agree": 1, "disagree": 0}}, "all methods": {"on_each_member's_sign": {"agree": 1, "disagree": 1}, "on_each_pair's_order": {"agree": 1, "disagree": 0}}, "HSE06-D3(BJ) against r²SCAN+rVV10": {"on_each_member's_sign": {"agree": 2, "disagree": 0}, "on_each_pair's_order": {"agree": 1, "disagree": 0}, "mean_difference": -0.045, "mean_absolute_difference_as_percent_of_the_mean_size": 5.1, "mean_absolute_difference_in_changes_between_members_as_percent_of_their_mean_size": 1.9}, "rev-vdW-DF2 against r²SCAN+rVV10": {"on_each_member's_sign": {"agree": 2, "disagree": 0}, "on_each_pair's_order": {"agree": 1, "disagree": 0}, "mean_difference": 0.095, "mean_absolute_difference_as_percent_of_the_mean_size": 10.9, "mean_absolute_difference_in_changes_between_members_as_percent_of_their_mean_size": 1.9}, "RPBE against r²SCAN+rVV10": {"on_each_member's_sign": {"agree": 1, "disagree": 1}, "on_each_pair's_order": {"agree": 1, "disagree": 0}, "mean_difference": 0.68, "mean_absolute_difference_as_percent_of_the_mean_size": 77.7, "mean_absolute_difference_in_changes_between_members_as_percent_of_their_mean_size": 3.8}}}]}